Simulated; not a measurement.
{"formula": "TaRuRhIn", "space_group": "F-43m", "property": "Mössbauer parameters", "of": {"nucleus": "99Ru"}, "method": {"name": "r²SCAN", "program": "dft", "known_error": "In our tests its isomer shifts missed 11 measured ones by 0.06 mm/s on average, of a range of 1.9."}, "notes": ["The parameters are for atoms at rest. Velocities are for the γ ray of 89.4 keV.", "The hyperfine field rests on the calculated magnetic order, leaves out its orbital and dipolar parts, which can be as large, and isn't given as a value. In our tests on two oxides, with parallel spins, it was 0.9 and 2.9 times the measured one.", "The isomer shift is against Ru metal, from the density at the nucleus by a straight line that is fitted to the measured shifts of 11 sites. Four of those are complex ions, which we calculated in salts of our own choice.", "The values leave out spin–orbit coupling.", "The remaining notes are on the crystal's structure and ground state.", "The magnetic orders were compared without spin–orbit coupling, which is strong on Ru and Rh, and can change which is lowest."], "caution": "The crystal's structure or ground state is in some doubt; see the notes after the results.", "structure": {"cell": {"a": 6.357}, "sites": [["Ta", "4a", 0, 0, 0], ["Ru", "4c", 0.25, 0.25, 0.25], ["Rh", "4d", 0.75, 0.75, 0.75], ["In", "4b", 0.5, 0.5, 0.5]], "relaxed_in": "r²SCAN", "starting_structure": "a calculated one from the Alexandria database"}, "values": {"sites": {"Ru": {"isomer_shift_mm_per_s": -0.36, "quadrupole_coupling_mm_per_s": 0, "contact_hyperfine_field_T": null}}}, "ground_state": {"method": "r²SCAN", "program": "dft", "energy_above_hull_meV_per_atom": 68, "magnetic_order": "ferromagnetic"}, "notes_on_the_results": {"notes": ["At Ru the calculation gives a contact hyperfine field of +32.7 T, counted as positive along the crystal's net spin moment.", "By Löwdin's projections, Ru's d orbitals hold 7.48 electrons. These counts move charge from anions to cations, so they compare only between sites with like neighbours, and to about 0.03 electron.", "The remaining notes are on the crystal's structure and ground state.", "DFT often gives a metal weak moments that the real one lacks, so this one's may not be real."]}, "run_times": {"this_property": ["r²SCAN single point with electric field gradients (4 atoms, 25×25×25 k-mesh, spin-polarised): 42 s on 16 vCPUs (AMD EPYC).", "r²SCAN single point with electric field gradients (4 atoms, 18×18×18 k-mesh, spin-polarised): 50 s on 4 vCPUs (AMD EPYC).", "r²SCAN single point (4 atoms, 3,456 k-points, spin-polarised): 47 s on 4 vCPUs (AMD EPYC).", "Together these used 18 vCPU-minutes."]}}